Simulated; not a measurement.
{"formula": "YFe2O4", "space_group": "P-1", "property": "magnetic ordering temperature, exchange couplings and magnons", "method": {"name": "r²SCAN linear response, with a classical Monte Carlo", "program": "The DFT code and UppASD 6.0.2"}, "notes": ["These values belong to the calculated collinear order, which may well not be the real one, and another order would have others.", "The spins are turned slightly, with all the electrons free to relax, and the energy is mapped on E = −Σ J e·e over pairs of unit vectors, so a positive J favours parallel spins.", "The response leaves out the U with which the crystal was relaxed.", "The model leaves out anisotropy, which can hold a collinear order against a small gain.", "The Curie–Weiss temperature is much rougher than an ordering temperature, and can have the wrong sign where couplings compete.", "A coupling's neighbours are the number of such pairs that an atom of its first site has, on average.", "An element's sites are numbered as they come in the structure.", "The remaining notes are on the crystal's structure and ground state.", "In our tests on oxides, the gap in r²SCAN with a U missed measured ones by 0.5 eV on average, and was about as often too wide as too narrow.", "r²SCAN+U can choose the wrong magnetic order, or give one to a crystal that really has none."], "caution": "Some of these results are doubtful; see the notes after them.", "values": {"neel_temperature_K": null, "mean_field_temperature_K": null, "curie_weiss_temperature_K": -272, "model_keeps_the_order": false, "magnon_bandwidth_meV": null, "mean_spins_with_what_they_induce_μB": {"Fe1": 4.62, "Fe2": 4.11}, "chief_couplings": [{"pair": "Fe1–Fe1", "distance_Å": 3.04, "neighbours": 1, "spins": "parallel", "J_meV": 13.9}, {"pair": "Fe1–Fe1", "distance_Å": 3.47, "neighbours": 2, "spins": "opposed", "J_meV": -30.2}, {"pair": "Fe2–Fe2", "distance_Å": 3.08, "neighbours": 1, "spins": "opposed", "J_meV": -0.34}, {"pair": "Fe2–Fe2", "distance_Å": 3.47, "neighbours": 2, "spins": "opposed", "J_meV": -10.5}, {"pair": "Fe1–Fe2", "distance_Å": 3.11, "neighbours": 1, "spins": "parallel", "J_meV": 27.5}, {"pair": "Fe1–Fe2", "distance_Å": 3.15, "neighbours": 1, "spins": "opposed", "J_meV": 16.0}, {"pair": "Fe1–Fe2", "distance_Å": 3.46, "neighbours": 1, "spins": "opposed", "J_meV": -19.6}, {"pair": "Fe1–Fe2", "distance_Å": 3.49, "neighbours": 1, "spins": "parallel", "J_meV": -12.7}, {"pair": "Fe1–Fe2", "distance_Å": 3.51, "neighbours": 1, "spins": "opposed", "J_meV": -22.3}, {"pair": "Fe1–Fe2", "distance_Å": 3.51, "neighbours": 1, "spins": "parallel", "J_meV": -16.3}, {"pair": "Fe1–Fe2", "distance_Å": 6.39, "neighbours": 2, "spins": "half opposed", "J_meV": -0.18}]}, "measured": ["Measured on YFe2O4 (R-3m): Curie-Weiss temperature -400 K (single crystal, oxygen-deficient, non-stoichiometric, magnetic susceptibility)."], "structure": {"cell": {"a": 3.469, "b": 6.06, "c": 8.696, "alpha": 104.58, "beta": 89.83, "gamma": 90.34}, "sites": [["Y", "1a", 0, 0, 0], ["Y", "1e", 0.5, 0.5, 0], ["Fe", "2i", 0.0061, 0.2118, 0.6383], ["Fe", "2i", 0.5011, 0.71, 0.6431], ["O", "2i", 0.0004, 0.7122, 0.1302], ["O", "2i", 0.0132, 0.881, 0.6086], ["O", "2i", 0.4997, 0.7869, 0.8797], ["O", "2i", 0.4963, 0.6407, 0.3787]], "relaxed_in": "r²SCAN+U (U = 2.5 eV on Fe)", "starting_structure": "a calculated one from the Materials Project"}, "ground_state": {"method": "r²SCAN+U", "program": "dft", "energy_above_hull_meV_per_atom": 39, "magnetic_order": "antiferromagnetic"}, "notes_on_the_results": {"notes": ["In this calculation it is an insulator, with a gap of 0.36 eV. That is judged on a k-mesh, between whose points so narrow a gap may close. The moments on O1 (0.13 μB) and O2 (0.21 μB) count as induced, and not as spins. Induced moments are by Hirshfeld's partitioning.", "All of one atom's couplings add up to: Fe1 +109, Fe2 +50.6 meV. In such a sum each counts as positive where it favours this order. The model fades them out between 7 and 14 Å, and each sum is of the faded ones, though the chief couplings are given whole. In the model, parallel spins lie 74 meV per spin above this order, with the structure held.", "Cooled in UppASD, the model ends in a spiral or canted state, 2.3 meV per spin below this order. That gain is 5.5% of the cooled state's energy. In that state the Fe1–Fe2 pairs at 3.15 Å that are opposed in this order have a mean cosine of +0.03, and the Fe1–Fe2 pairs at 3.51 Å that are parallel in this order have a mean cosine of −0.08.", "In a classical Monte Carlo (UppASD) the cooled state orders at 104 K, against 361 K in mean field. Since that state isn't the collinear order that was calculated, neither of its temperatures is given as a value. Couplings from small turns may not hold so far from the calculated order, so they suggest only that turning some spins would lower it. In one direction its order has next to no stiffness, since its layers or chains are hardly coupled or since couplings cancel, and a lone layer or chain of such spins never quite orders. So the Monte Carlo's figure is only an estimate: the temperature at which the order spreads across the finite sample that was simulated, or across one of its layers. Whether and where the real crystal orders would depend on its anisotropy and on quantum fluctuations, which are left out.", "The response is on a k-mesh of 105 points, with a smearing of 0.05 eV.", "With the same couplings, quantum spins that all had one S would have mean-field and Curie–Weiss temperatures (S + 1)/S times as large as these classical ones. But the model's moments differ in size, and if the real spins do too, no such factor holds.", "For Cr, Mn, Fe and Ni, r²SCAN's couplings are usually too strong (judging by Alaei et al., arXiv:2504.15764). Classical spins order too low, which partly hides that in the temperature.", "The remaining notes are on the crystal's structure and ground state.", "The crystal's structure is within 0.1 Å of space group P2/m.", "The lowest calculated mixture of competing phases rests on the fitted energy of Fe, with which that metal's compounds are usually off by 0.1 eV for each of its atoms, and seldom by over 0.3. Alloys and other metal-rich compounds of Fe are left out in r²SCAN+U, and one of them might lower the mixture."]}, "run_times": {"this_property": ["r²SCAN single point (28 atoms, 48 k-points, spin-polarised, light settings): 30 s on 16 vCPUs (AMD EPYC).", "r²SCAN single point with exchange couplings (28 atoms, 105 k-points, spin-polarised): 8.7 min on 16 vCPUs (Intel Xeon).", "UppASD, classical Heisenberg Monte Carlo temperature scan with the model's ground state (8 spins and 1,036 couplings per cell, supercells of some thousands of spins): 12 min on 2 vCPUs (AMD EPYC).", "Together these used 2.8 vCPU-hours."]}}